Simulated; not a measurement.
{"formula": "Rb4H3Cl", "space_group": "Cmmm", "property": "spin–orbit splittings at the band edges", "method": {"name": "r²SCAN with spin–orbit coupling", "program": "dft", "known_error": "In our tests on 11 semiconductors with no atom heavier than tellurium, r²SCAN's split-off energies were typically 5% under the measured ones (in Carrier and Wei, arXiv:cond-mat/0403409), while its gaps are usually too narrow, and its spin splittings have had only one test against measurement (Sakano et al., arXiv:1205.3005)."}, "notes": ["The bands, and so the gap, were made self-consistent with spin–orbit coupling, with no atom moved.", "The crystal has an inversion, which with time reversal keeps every level twofold, so no band's spins are split.", "Coordinates of k are in the reciprocal axes of the conventional cell.", "The remaining notes are on the crystal's structure and ground state.", "The gap in r²SCAN+rVV10 is typically 20 to 30% too narrow, by our tests."], "values": {"r²SCAN_gap_without_the_coupling_eV": 3.66, "r²SCAN_gap_with_the_coupling_eV": 3.66, "valence_top_at": "zone-boundary point k = (0, 1, 0.5)", "conduction_bottom_at": "Γ", "valence_spin_splitting_meV": 0, "valence_spin_splitting_coefficient_α_eV_Å": 0, "conduction_spin_splitting_meV": 0, "conduction_spin_splitting_coefficient_α_eV_Å": 0}, "structure": {"cell": {"a": 8.709, "b": 12.31, "c": 4.34}, "sites": [["Rb", "4g", 0.2683, 0, 0], ["Rb", "4j", 0, 0.2586, 0.5], ["H", "2c", 0.5, 0, 0.5], ["H", "4e", 0.25, 0.25, 0], ["Cl", "2d", 0, 0, 0.5]], "relaxed_in": "r²SCAN+rVV10", "starting_structure": "a calculated one from the Alexandria database"}, "ground_state": {"method": "r²SCAN+rVV10", "program": "dft", "energy_above_hull_meV_per_atom": 15, "magnetic_order": "none"}, "notes_on_the_results": {"notes": ["Without the coupling, neither edge is a threefold level that lies clear of the other bands, so no split-off energy is given."]}, "run_times": {"this_property": ["r²SCAN single point, 2 runs (8 atoms): 6 s (54 k-points) and 10 s (180 k-points) on 4 vCPUs (Intel Xeon).", "r²SCAN single point with band energies, 2 runs (8 atoms, 54 k-points): 7 s (bands at 21 k-points) and 11 s (bands at 72 k-points) on 4 vCPUs (Intel Xeon).", "r²SCAN+SOC single point with band energies (8 atoms, 54 k-points, with a search for the band edges over many further k-points): 7 s on 16 vCPUs (Intel Xeon).", "Together these used 4.1 vCPU-minutes."]}}